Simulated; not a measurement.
{"formula": "Na2SrCeCl8", "space_group": "P2/m", "property": "Bader charges", "method": {"name": "r²SCAN+rVV10, with Bader's analysis of the density", "program": "our DFT code", "known_error": "In our tests on over 100 crystals, our DFT code's and VASP's mean charges of an element differed by 0.01 e in the median, and by about 0.3 e at most, in perchlorates, where our DFT code's match a calculation with all the electrons."}, "notes": ["Sites are numbered by element in the order of the structure's list, and are given only where an element's atoms differ by 0.05 e or more.", "A Bader charge is not an oxidation state: in a salt it's usually smaller, and in an alloy it also counts how the atoms share the space.", "Our own script averages the atoms' charges, and gives any maximum of the density on a bond between two like atoms of a non-metal or metalloid to those atoms."], "caution": "The crystal's structure or ground state is in some doubt; see the notes after the results.", "structure": {"cell": {"a": 6.252, "b": 8.554, "c": 6.438, "beta": 91.27}, "sites": [["Na", "2i", 0, 0.2383, 0], ["Sr", "1g", 0.5, 0, 0.5], ["Ce", "1h", 0.5, 0.5, 0.5], ["Cl", "2m", 0.233, 0, 0.1526], ["Cl", "2n", 0.247, 0.5, 0.1708], ["Cl", "4o", 0.2637, 0.2744, 0.6553]], "relaxed_in": "r²SCAN+rVV10", "starting_structure": "a calculated one from the Alexandria database"}, "values": {"mean_charges_e": {"Na": 0.89, "Sr": 1.64, "Ce": 2.23, "Cl": -0.71}, "charges_of_unlike_sites_e": {"Cl1": -0.83, "Cl2": -0.65, "Cl3": -0.67}, "mean_basin_volumes_Å3": {"Na": 9.4, "Sr": 19.3, "Ce": 17.6, "Cl": 35.5}}, "ground_state": {"method": "r²SCAN+rVV10", "program": "our DFT code", "energy_above_hull_meV_per_atom": 61, "magnetic_order": "none"}, "notes_on_the_results": {"notes": ["The remaining notes are on the crystal's structure and ground state.", "At its size, the gap in r²SCAN+rVV10 is typically 20 to 40% too narrow, by our tests, and can be under half the real one."]}, "run_times": {"this_property": ["Our DFT code, r²SCAN+rVV10 single point with Bader charges (12 atoms, 108 k-points): 22 s on 16 vCPUs (Intel Xeon)."]}}